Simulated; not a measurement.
{"formula": "ZnMnO2", "space_group": "Pna2_1", "property": "magnetic ground state among collinear orders", "method": {"name": "r²SCAN+U (U = 1.7 eV on Mn)", "program": "dft", "known_error": "On oxides and halides with a U in our tests, it told rightly whether a magnet has a net moment or is an antiferromagnet in 158 of 184, missed measured ordered moments by 0.3 μB on average, and gave an order to 10 of 11 that really have none. Its competing phases and elements may have used one too. Put on one zero, their energies agreed within 0.13 meV per atom in nine of ten, but about one magnetic run in fifty ended in another state."}, "notes": ["The moments are spins alone, and a site's is that within a sphere whose radius is about 0.4 of its atom's shortest bond.", "In our tests on oxides of divalent Mn or Ni, the gap in r²SCAN with a U was mostly too narrow, by up to 1.8 eV."], "caution": "Some of these results are doubtful; see the notes after them.", "structure": {"cell": {"a": 5.697, "b": 6.635, "c": 5.319}, "sites": [["Zn", "4a", 0.0792, 0.1253, 0], ["Mn", "4a", 0.0839, 0.6244, 0.0004], ["O", "4a", 0.0765, 0.1184, 0.6285], ["O", "4a", 0.0907, 0.6318, 0.613]], "relaxed_in": "r²SCAN+U (U = 1.7 eV on Mn)", "starting_structure": "a calculated one from the Alexandria database"}, "values": {"magnetic_order": "antiferromagnetic", "kind_of_order_is_decided_in_this_method": true, "net_moment_μB_per_formula_unit": 0.0, "site_moments_μB": {"Mn": [4.03, -4.03]}, "list_of_orders": [{"order": "the ground state's order (spins opposed in all of the Mn–Mn pairs at 3.29 Å, all at 3.33 Å and 2/5 at 5.76 Å)", "energy_meV_per_magnetic_atom": -74}, {"order": "spins opposed in half of the Mn–Mn pairs at 3.29 Å, all at 3.33 Å and 3/10 at 5.76 Å", "energy_meV_per_magnetic_atom": -60}, {"order": "spins opposed in half of the Mn–Mn pairs at 3.29 Å, all at 3.33 Å and half at 5.76 Å", "energy_meV_per_magnetic_atom": -60}, {"order": "spins opposed in all of the Mn–Mn pairs at 3.29 Å, half at 3.33 Å and half at 5.76 Å", "energy_meV_per_magnetic_atom": -52}, {"order": "parallel spins", "energy_meV_per_magnetic_atom": 0}]}, "ground_state": {"method": "r²SCAN+U", "program": "dft", "energy_above_hull_meV_per_atom": 9}, "notes_on_the_results": {"notes": ["By their coarse meshes of k-points, the list's energies can be several meV off.", "Spins are opposed in all of the Mn–Mn pairs at 3.27 Å and in all at 3.30 Å. The spins form alternating (010) layers, 1.7 Å apart.", "This is the lowest state found from 13 collinear starts. The list's distances and energies, per Mn, are from rougher runs with fewer k-points, on the structure relaxed from parallel spins. With the two compared states relaxed and with the full k-points, this state lies 78 meV per Mn below parallel spins. The list leaves out further states, from −44 up."]}}